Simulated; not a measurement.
{"formula": "CaPd2Zn4", "space_group": "P4_2/mnm", "property": "Bader charges", "method": {"name": "r²SCAN, with Bader's analysis of the density", "program": "our DFT code", "known_error": "In our tests on over 100 crystals, our DFT code's and VASP's mean charges of an element differed by 0.01 e in the median, and by about 0.3 e at most, in perchlorates, where our DFT code's match a calculation with all the electrons."}, "notes": ["A Bader charge is not an oxidation state: in a salt it's usually smaller, and in an alloy it also counts how the atoms share the space.", "Our own script averages the atoms' charges, and gives any maximum of the density on a bond between two like atoms of a non-metal or metalloid to those atoms.", "Electrons between the atoms, as in an electride, count as an atom's unless the density has a maximum there."], "values": {"mean_charges_e": {"Ca": 1.42, "Pd": -0.95, "Zn": 0.12}, "mean_basin_volumes_Å3": {"Ca": 13.7, "Pd": 22.5, "Zn": 14.7}}, "structure": {"cell": {"a": 7.46, "c": 4.226}, "sites": [["Ca", "2a", 0, 0, 0], ["Pd", "4f", 0.2753, 0.2753, 0], ["Zn", "8i", 0.1431, 0.5974, 0]], "relaxed_in": "r²SCAN", "starting_structure": "a calculated one from the Alexandria database"}, "ground_state": {"method": "r²SCAN", "program": "our DFT code", "energy_above_hull_meV_per_atom": 17, "magnetic_order": "none"}, "run_times": {"this_property": ["Our DFT code, r²SCAN single point with Bader charges (14 atoms, 384 k-points): 47 s on 4 vCPUs (AMD EPYC)."]}}